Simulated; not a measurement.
{"title": "Diffusion of Re through NbSi₂, by Nb vacancies", "series": ["Guests in NbSi₂, on the Nb site", "Re in silicides, on a metal's site"], "method": "Plane-wave PAW DFT in our DFT code, in a neutral periodic cell of the ideal crystal, of fixed size, at 0 K, with no zero-point energy or spin–orbit coupling. The learned potential PET-OMat-S 1.0 proposed starting structures, and gives none of the values. r²SCAN relaxed them with quicker settings: a 2×2×2 k-mesh, a smearing of 0.2 eV, coarser grids, larger cores for a host's late metals, and plane waves that fade out around 390 eV. r²SCAN's energies are single points at those structures, on a 5×5×5 mesh (interpolated from a coarser one) with that cutoff at 450 eV and a search for lower electronic and magnetic states, and are extrapolated from a smearing of 0.1 eV to none. PBEsol, RPBE and optB86b-vdW gave single points on the coarse mesh, with spin only where r²SCAN has moments and with those structures stretched to each one's own lattice, and take r²SCAN's correction for the mesh.", "search": "The potential found 21 forms and tried 121 paths between them. r²SCAN then made 28 relaxations, screened the saddles that could matter by single points, and made 18 climbing-image elastic bands, from bent starts. No saddle's vibrations were calculated. The search allows one vacancy, within 5.9 Å of the guest, and at most one host atom on a wrong site, so it leaves out clusters of vacancies. This is diffusion through the perfect lattice, while in a real film grain boundaries are often much faster.", "definitions": "The migration barrier is the highest saddle of the lowest path found on which the guest can travel without end, over the defect's lowest form. The pair has to travel as a whole, so the vacancy must also get round the guest, or leave it and come back. A binding energy is positive where the two attract. The activation energies are the highest saddle over the lone guest on its site, with and without the cost of making the vacancy, and hold at low temperature while few guests are paired. But where a vacancy costs less than the binding energy, most guests on these sites are paired in equilibrium, so the one with equilibrium vacancies counts from the pair, and equals the migration barrier. Clusters aren't allowed for. A guest that prefers another sort of site has to pay that difference too. A removed host atom goes to a reservoir at either of two limits. Each is where the host meets that pure element (body-centred cubic Nb; diamond-cubic Si) or, if that comes first, where the other element's vacancies cost nothing. Each method has its own limits, which are named as in r²SCAN. These are outer bounds, which ignore antisites, the host's other compounds and any that the guest would form. A relaxation volume is by how much the defect would swell the crystal at a fixed shape (which the bulk modulus also assumes), and directions are on the conventional cell's three axes.", "known_errors": "Against measurements, the main method's activation energies with equilibrium vacancies, taken at a pure element's chemical potential or midway between the two and not at these records' narrower limits, were 51% off on average (2.25 eV, and at worst 101% too high, for Mo in MoSi₂) for 10 cases in TiC, ZrC, NbC, NiAl, MoSi₂, TiSi₂, CoSi₂ and TiN, and 9 were too high. That misses our mark for the values. The other functionals erred alike. The cell's size and the search's limits explain a part. The rest, which wasn't tested, is probably that real samples are off stoichiometry, and diffuse by clusters of defects or along boundaries. So diffusion in a real film may be many decades faster. The barrier wasn't checked apart from the other terms. In tests, a final mesh 1.6 times as dense moved 9 barriers by 0.01 eV on average (0.4% of their size, and 0.03 eV at most), and 21 vacancies' formation energies by 0.03 eV on average (1.4% of their size, and 0.13 eV at most). Cells of twice the size moved 14 barriers by 0.09 eV on average (3.0% of their size, and 0.39 eV at most), and 12 vacancies' formation energies by 0.07 eV on average (2.3% of their size, and 0.29 eV at most). VASP in our DFT code's place moved 7 barriers by 0.01 eV on average (0.3% of their size, and 0.02 eV at most), and 4 vacancies' formation energies by 0.01 eV on average (0.3% of their size, and 0.02 eV at most). The search can miss a lower path or form. Of 53 routes that a test searched again, twice as hard and with other potentials, 4 ended with a saddle or a resting form over 0.1 eV lower, and 2 with one that much higher, by up to 23% of the barrier. Binding energies are less sure in proportion. The denser mesh moved 7 of them by 0.03 eV on average (9% of their size, and 0.06 eV at most), and the larger cells moved 10 by 0.04 eV (10%, and 0.14 eV at most).", "host": {"name": "NbSi₂", "structure": "CrSi₂ type", "space_group": "P6_222 (180)", "r²SCAN lattice constants, Å": [4.795, 4.795, 6.582], "r²SCAN bulk modulus, GPa": 185, "supercell": "162 sites, at least 13.16 Å from their images", "formation energy, eV per atom": {"r²SCAN": -0.54, "PBEsol": -0.66, "RPBE": -0.53, "optB86b-vdW": -0.53}, "r²SCAN mean Bader charges, e": {"Nb": 0.9, "Si": -0.45}, "r²SCAN chemical potentials, in eV from the pure elements'": {"Nb-rich": {"Nb": 0.0, "Si": -0.8}, "Si-rich": {"Nb": -1.61, "Si": 0.0}}}, "values": {"migration barrier, eV": {"r²SCAN": 5.35, "PBEsol": 5.3, "RPBE": 5.01, "optB86b-vdW": 5.11}, "vacancy's formation energy, eV": {"against pure Nb": {"r²SCAN": 3.97, "PBEsol": 3.84, "RPBE": 3.58, "optB86b-vdW": 3.65}, "Nb-rich": {"r²SCAN": 3.97, "PBEsol": 3.84, "RPBE": 3.58, "optB86b-vdW": 3.65}, "Si-rich": {"r²SCAN": 2.36, "PBEsol": 1.87, "RPBE": 2.0, "optB86b-vdW": 2.05}}, "activation energy with equilibrium vacancies, eV": {"Nb-rich": {"r²SCAN": 8.92, "PBEsol": 8.8, "RPBE": 8.25, "optB86b-vdW": 8.42}, "Si-rich": {"r²SCAN": 7.32, "PBEsol": 6.82, "RPBE": 6.67, "optB86b-vdW": 6.82}}, "binding energy of the lowest pair, eV": {"r²SCAN": 0.4, "PBEsol": 0.34, "RPBE": 0.34, "optB86b-vdW": 0.34}, "activation energy at a fixed concentration of vacancies, eV": {"r²SCAN": 4.95, "PBEsol": 4.96, "RPBE": 4.67, "optB86b-vdW": 4.77}, "r²SCAN binding energy of a pair 4.79 Å apart, partly with the quicker settings, eV": 0.0, "the path's highest hop that moves the guest": {"in which": "the guest moves 1.89 Å", "its top over the lowest pair, eV": {"r²SCAN": 5.35, "PBEsol": 5.3, "RPBE": 5.0, "optB86b-vdW": 5.04}}, "directions": "That barrier is for travel along [0 0 1] or any equivalent. A vacancy that goes further than 5.9 Å from the guest wasn't tried, and might open more directions at that barrier.", "migration barrier in all three dimensions (an upper bound), eV": {"r²SCAN": 5.51, "PBEsol": 5.43, "RPBE": 5.16, "optB86b-vdW": 5.26}, "agreement": "r²SCAN, PBEsol, RPBE and optB86b-vdW put the migration barrier from 5.01 to 5.35 eV, a spread of 6% of r²SCAN's value."}, "rates": {"about": "Each is log₁₀ of a rate in s⁻¹, as ν exp(−E/kT) with that functional's energy. ν is 6.2 THz, the frequency in a sine-shaped well of the limiting hop's r²SCAN height, length and mass. That leaves out the entropy and the number of equivalent hops, which can add two or more decades, and an error of 0.1 eV is 0.75 decades at 400 °C.", "one pair's passages over the highest saddle": {"100 °C": {"r²SCAN": -59.5, "PBEsol": -58.8, "RPBE": -54.9, "optB86b-vdW": -56.2}, "400 °C": {"r²SCAN": -27.3, "PBEsol": -26.9, "RPBE": -24.7, "optB86b-vdW": -25.4}, "800 °C": {"r²SCAN": -12.3, "PBEsol": -12.1, "RPBE": -10.7, "optB86b-vdW": -11.2}}}, "the lowest form, in r²SCAN": {"form": "The guest is on a site of Nb, 0.04 Å from its centre. Empty site: Nb (3.3 Å from the guest).", "guest's nearest atoms' distances, Å": {"Si": [2.56, 2.57, 2.57, 2.58, 2.66, 2.69, 2.71, 2.72, 2.72, 2.86], "Nb": [3.22, 3.28, 3.28]}, "guest's Bader charge, e": -0.57, "guest's Bader volume, Å³": 18.3, "guest's moment, μB": 0.0, "relaxation volume, Å³": -10.9, "atoms around the guest (x y z from it, Å)": "Si -1.28 0.61 -2.14; Si 1.22 -0.67 -2.16; Si -1.26 -0.57 2.17; Si 1.21 0.63 2.19; Si -0.09 2.66 0.09; Si 2.36 1.29 0.01; Si -2.31 1.41 0.12; Si 2.37 -1.34 0.03; Si -2.37 -1.33 0.00; Si -0.02 -2.86 0.02; Nb 1.19 2.06 -2.17; Nb -1.23 -2.11 -2.18; Nb 1.19 -2.10 2.22"}, "the highest saddle, in r²SCAN": {"on a hop in which": "the guest moves 1.89 Å", "guest's nearest atoms' distances, Å": {"Si": [2.31, 2.32, 2.38, 2.61, 2.62, 2.72]}, "guest's Bader charge, e": -1.0, "guest's Bader volume, Å³": 21.6, "guest's moment, μB": 0.0, "relaxation volume, Å³": 0.3, "atoms around the guest (x y z from it, Å)": "Si 1.20 -0.79 1.81; Si -0.61 1.98 -1.03; Si 2.16 0.09 -1.01; Si 0.53 2.15 1.39; Si -1.56 -1.67 1.29; Si -2.61 0.30 -0.70; Nb 0.74 0.87 -3.03; Si 1.92 -2.51 -0.82; Si -1.56 -0.58 -2.92"}, "path": {"about": "Energies here are r²SCAN's with the quicker settings, over form A, which is the lowest with the final ones. These hops can be repeated without end, and each round advances the guest by 2.19 Å along [0 0 1] on average.", "forms": {"A": {"energy, eV": 0.0, "form": "The guest is on a site of Nb, 0.04 Å from its centre. Empty site: Nb (3.3 Å from the guest)."}, "B": {"energy, eV": 5.19, "form": "The guest lies off the sites, 1.55 Å from the nearest. Empty or shared sites: Si (1.6 Å from the guest), Nb (1.9 Å from the guest), Nb (2.1 Å from the guest). An atom of Si (2.3 Å from the guest) lies off the sites, 2.3 Å from an atom of Si."}, "C": {"energy, eV": 0.34, "form": "The guest is on a site of Nb, 0.01 Å from its centre. Empty site: Nb (5.0 Å from the guest)."}, "D": {"energy, eV": 0.54, "form": "The guest is on a site of Nb, 0.01 Å from its centre. Empty site: Nb (4.7 Å from the guest)."}, "E": {"energy, eV": 0.4, "form": "The guest is on a site of Nb, 0.05 Å from its centre. Empty site: Nb (4.8 Å from the guest)."}}, "hops": [{"from": "A", "to": "B", "in which": "the guest moves 1.89 Å", "top, eV": 5.37}, {"from": "B", "to": "A", "in which": "the guest moves 1.89 Å", "top, eV": 5.37}, {"from": "A", "to": "C", "in which": "an atom of Nb moves 3.28 Å", "top, eV": 5.36}, {"from": "C", "to": "D", "in which": "an atom of Nb moves 3.3 Å", "top, eV": 5.33}, {"from": "D", "to": "E", "in which": "an atom of Nb moves 3.28 Å", "top, eV": 5.33}, {"from": "E", "to": "A", "in which": "an atom of Nb moves 3.27 Å", "top, eV": 5.21}]}, "run_times": ["r²SCAN relaxation of the perfect supercell, in our DFT code (162 atoms): 75 s on 16 vCPUs (AMD EPYC).", "r²SCAN single points at the full cutoff, on the fine mesh with a search for lower electronic states, and on the coarse mesh, in our DFT code, 8 runs (161 to 162 atoms): 34 to 60 s each on one H100.", "single points in PBEsol, RPBE, optB86b-vdW, in our DFT code, 4 runs (161 to 162 atoms): 11 to 50 s each on one H100.", "relaxations of a reference crystal or molecule in each functional, in our DFT code, 8 runs (1 to 9 atoms): 4 to 49 s each on 8 vCPUs (AMD EPYC, AMD EPYC 9755).", "a search for forms and paths with the learned potential PET-OMat-S 1.0, which only proposes structures (161 atoms): 1,219 s on 8 vCPUs (Intel Xeon).", "a stretch of the search for the lowest path, which is many r²SCAN relaxations and elastic bands, in our DFT code (161 atoms): 829 s on one H100.", "a search for single sites' forms with the learned potential PET-OMat-S 1.0, which only proposes structures, 2 runs (161 to 162 atoms): 72 to 411 s each on 4 vCPUs (AMD EPYC).", "r²SCAN relaxations of one site, in our DFT code, 2 runs (161 to 162 atoms): 396 to 431 s each on 8 vCPUs (AMD EPYC, AMD EPYC 9755)."]}